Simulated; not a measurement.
{"formula": "MgSc3Hf2N6", "space_group": "C2/m", "property": "plasma frequency and Fermi velocity", "method": {"name": "r²SCAN", "program": "The DFT code and BoltzTraP2 26.3.1", "known_error": "In our tests on 28 metals, its plasma frequencies missed the measured ones by 13% in the median and were mostly too high, most of all in the magnets Fe and FeSn, at 1.7 and 2.6 times the measured."}, "notes": ["BoltzTraP2 interpolated the bands from 429 irreducible k-points. The sums over the Fermi surface are at 300 K, without spin–orbit coupling. The plasma frequency is Drude's, unscreened. All electrons are taken to have one mean free path λ, which isn't calculated. Correlations that make electrons heavier are left out."], "structure": {"cell": {"a": 13.811, "b": 3.179, "c": 6.356, "beta": 103.4}, "sites": [["Mg", "2a", 0, 0, 0], ["Sc", "2c", 0, 0, 0.5], ["Sc", "4i", 0.3372, 0, 0.165], ["Hf", "4i", 0.3374, 0, 0.6733], ["N", "4i", 0.1676, 0, 0.0884], ["N", "4i", 0.1676, 0, 0.5795], ["N", "4i", 0.4975, 0, 0.7453]], "relaxed_in": "r²SCAN", "starting_structure": "a calculated one from the Alexandria database"}, "values": {"plasma_frequency_eV": 4.11, "rms_fermi_velocity_1e5_m_per_s": 7.52, "resistivity_times_mean_free_path_1e-16_ohm_m2": 22.7, "lowest_plasma_frequency_eV": 3.24, "highest_plasma_frequency_eV": 4.55, "resistivity_times_mean_free_path_along_best_axis_1e-16_ohm_m2": 18.9, "resistivity_times_mean_free_path_along_worst_axis_1e-16_ohm_m2": 33.7}, "ground_state": {"method": "r²SCAN", "program": "dft", "energy_above_hull_meV_per_atom": 18, "magnetic_order": "none"}, "notes_on_the_results": {"notes": ["The plasma frequency is 4.55 eV along b, 4.41 at 2° from c and 3.24 at 2° from the normal to the bc plane, with a root mean square of 4.11. On their own k-mesh, these sums have 0.13 states per eV and atom at the Fermi level.", "The resistivity times λ is 18.9 × 10⁻¹⁶ Ω m² along b, 20.0 at 3° from c and 33.7 at 3° from the normal to the bc plane, with a harmonic mean of 22.7."]}, "run_times": {"this_property": ["r²SCAN single point with band energies, 3 runs (12 atoms, 288 k-points): from 10 s (bands at 168 k-points) to 14 s (bands at 320 k-points) on 16 vCPUs (AMD EPYC), summing to 37 s.", "BoltzTraP2, band interpolation and Boltzmann transport, 2 runs (12 atoms, 2 bands): 6 s (168 irreducible k-points) and 6 s (429 irreducible k-points) on 4 vCPUs (AMD EPYC).", "Together these used 11 vCPU-minutes."]}}